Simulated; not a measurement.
{"formula": "Ca4LaO(BO3)3", "space_group": "Cm", "property": "the elastic constants, and the bulk, shear and Young's moduli", "method": {"name": "small strains, starting from the crystal as relaxed in PBEsol", "program": "our DFT code", "run_in": "PBEsol", "as_run": ["Our DFT code strained the relaxed crystal, in PBEsol."], "in_general": "The cell is strained slightly along each independent direction, its atoms are relaxed, and the elastic constants are read from the stresses, in the ground state's own method and magnetic order. The moduli are Hill's means for a dense polycrystal at 0 K. They say how a perfect crystal gives at first, and nothing of when it yields or breaks. Our DFT code, VASP or ABINIT gives the forces and stresses, and our own scripts fit the constants to them. Outside our DFT code they also relax the atoms, and they correct VASP's stress for its cutoff."}, "notes": ["Our DFT code strained the relaxed crystal, in PBEsol."], "structure": {"cell": {"a": 8.109, "b": 15.974, "c": 3.61, "beta": 101.38}, "sites": [["Ca", "4b", 0, 0.1142, 0], ["Ca", "4b", 0.1286, 0.3185, 0.3388], ["La", "2a", 0.3531, 0, 0.6656], ["B", "2a", 0.7401, 0, 0.3761], ["B", "4b", 0.3128, 0.1956, 0.7581], ["O", "2a", 0.1736, 0, 0.0824], ["O", "2a", 0.5659, 0, 0.2779], ["O", "4b", 0.1589, 0.1683, 0.5576], ["O", "4b", 0.3218, 0.271, 0.9469], ["O", "4b", 0.3256, 0.4247, 0.4249], ["O", "4b", 0.4564, 0.1478, 0.7639]], "relaxed_in": "PBEsol", "starting_structure": "a measured one from the Crystallography Open Database"}, "values": {"bulk_modulus_in_GPa": 100, "shear_modulus_in_GPa": 39, "Young's_modulus_in_GPa": 104}, "notes_on_the_results": {"notes": ["Elastic constants in GPa (atoms relaxed under strains of about 1%, x along a and y in the plane of a and b): C₁₁ = 154, C₁₂ = 67.2, C₁₃ = 82.7, C₂₂ = 160, C₂₃ = 66.5, C₃₃ = 157, C₄₄ = 31.7, C₅₅ = 39.1, C₆₆ = 43.3, C₁₅ = −2.2, C₂₅ = 1.1, C₃₅ = 5.3, C₄₆ = 4.5.", "A polycrystal, by Hill's mean: bulk modulus 100 GPa, shear modulus 39.2 GPa, Young's modulus 104 GPa, Poisson's ratio 0.33."]}, "run_times": {"this_calculation": ["Our DFT code, PBEsol relaxation in a fixed cell for the elastic constants, 9 runs (18 atoms, 81 k-points): from 8 s (3 steps) to 39 s (10 steps) on 16 vCPUs (AMD EPYC), summing to 2.3 min."]}}